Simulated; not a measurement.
{"formula": "BaPr2CuO5", "space_group": "P4/mbm", "property": "relaxed structure and formation energy", "method": {"name": "r²SCAN", "program": "our DFT code", "known_error": "On compounds of trivalent lanthanides with 4f in the core in our tests, it missed measured volumes by 1.5% and five formation enthalpies by 0.1 eV per atom on average. Its competing phases and elements may have used any of our builds. Put on one zero, their energies agreed within 0.13 meV per atom in nine of ten, but about one magnetic run in fifty ended in another state."}, "notes": ["A learned potential took the relaxation's first steps, and DFT finished it. No distortion of lower symmetry was looked for, except any that an order of spins or orbitals brings, so the crystal may be unstable against one.", "The hull is built from a list of measured and predicted phases of these elements, in the same method. Most of those were relaxed by a learned potential and then loosely by DFT, which in a few left the potential's cell as it was.", "A label such as O1 counts that element's sites, in the structure's order.", "The formation energy is relative to bcc Ba, double hcp Pr, fcc Cu and O₂ molecules.", "Our list of phases has no other structure of this formula, so none was compared.", "Pr is calculated as trivalent, with its 4f electrons held in the core, so their moment and levels are left out. Its PAW file is pslibrary's, regenerated with an added f projector that was set by agreement with VASP.", "Holding 4f in the core leaves false steps in formation energy from one lanthanide to the next. In our tests against measurement, and relative to La₂O₃, the sesquioxides in plain r²SCAN are bound too weakly by 0.4 eV for each Pr, 0.25 for Nd and 0.1 for Sm, and too strongly by up to 0.1 for Tb to Er and 0.2 for Tm. Gd's and Lu's, with 4f in the valence, are 0.15 and 0.2 too weak on that scale. The steps are smaller in alloys. The energy above the hull mostly cancels these steps. A frozen 4f shell overstates the lanthanides' contraction. In our r²SCAN tests against measured cells, insulators' volumes were typically 2% too large with Pr or Nd and 1 to 2% too small with Dy to Tm, against 0.5% too large with Y, La or Lu. Pr's filled 4f level can really lie above the anions' bands, and narrow the gap greatly. Pr₂O₃'s measured optical gap is 3.9 eV (quoted by Boust et al., arXiv:2110.00400), while in our test HSE06 gave 5.3 with Pr's 4f shell frozen.", "r²SCAN can choose the wrong magnetic order, or give one to a crystal that really has none."], "caution": "Some of these results are doubtful; see the notes after them.", "structure": {"cell": {"a": 6.778, "c": 5.845}, "sites": [["Ba", "2a", 0, 0, 0], ["Pr", "4h", 0.1723, 0.6723, 0.5], ["Cu", "2d", 0, 0.5, 0], ["O", "2b", 0, 0, 0.5], ["O", "8k", 0.3616, 0.8616, 0.2396]], "relaxed_in": "r²SCAN", "before_relaxation": {"source": "a calculated one from the Materials Project", "space_group": "P4/mbm", "cell": {"a": 6.82, "c": 5.903}, "sites": [["Ba", "2a", 0, 0, 0], ["Pr", "4h", 0.1732, 0.6732, 0.5], ["Cu", "2d", 0, 0.5, 0], ["O", "2b", 0, 0, 0.5], ["O", "8k", 0.3614, 0.8614, 0.2419]]}}, "values": {"formation_energy_eV_per_atom": -2.824, "energy_above_hull_meV_per_atom": 0, "band_gap_eV": 1.55, "gap_is_direct": false, "least_direct_gap_eV": 2.45, "density_g_per_cm3": 6.96, "volume_Å3_per_atom": 14.92, "magnetic_order_without_4f_moments": "ferromagnetic", "kind_of_order_is_decided_in_this_method": false, "net_moment_without_4f_moments_μB_per_formula_unit": 1.0, "dimensions_of_bonding": 3, "is_polar": false, "nearest_neighbours_Å": {"Cu–O": 1.93, "Pr–O": 2.37, "Ba–O": 2.92}, "neighbours": {"Ba": "10 O (2 at 2.92 and 8 at 2.97 Å)", "Pr": "8 O (2 at 2.37, 2 at 2.51 and 4 at 2.61 Å)", "Cu": "4 O at 1.93 Å [CuO₄ square, angles 87 to 93°]", "O1": "4 Pr at 2.51 Å and 2 Ba at 2.92 Å", "O2": "1 Cu at 1.93 Å, 3 Pr (1 at 2.37 and 2 at 2.61 Å) and 2 Ba at 2.97 Å"}, "shortest_distances_of_other_pairs_Å": {"Pr–Pr": 3.3, "Pr–Cu": 3.36, "Ba–Cu": 3.39, "Ba–Pr": 3.85}, "lowest_mixture_of_other_formulas": [{"formula": "Pr2O3", "space_group": "Ia-3", "share_of_atoms": 0.556, "formation_energy_eV_per_atom": -3.548, "structure_is_from": "the Materials Project"}, {"formula": "BaCuO2", "space_group": "Cmcm", "share_of_atoms": 0.444, "formation_energy_eV_per_atom": -1.864, "structure_is_from": "the Materials Project"}], "energy_above_that_mixture_meV_per_atom": -24}, "notes_on_the_results": {"notes": ["Through its 10 O, Ba shares faces with 8 Pr, edges with 4 Ba and 4 Cu, and corners with 2 Ba and 8 Pr. Through its 8 O, Pr shares faces with 4 Ba and 5 Pr, edges with 2 Cu, and corners with 4 Ba, 2 Pr and 2 Cu. Through its 4 O, Cu shares edges with 4 Ba and 4 Pr, and corners with 4 Pr.", "The relaxed crystal is itself among the listed phases, one from the Materials Project, and the Materials Project or the COD lists a sample in its space group.", "The magnetic order is undecided, since the lowest states are too close to rank with confidence.", "The gap depends on the order: in r²SCAN and on the same k-points, another state, with opposed spins and no net moment, has a gap that is 0.11 eV wider.", "The band gap runs from the top of the valence bands at M in the majority spin to the bottom of the conduction bands at a point near k = (0.3, 0.27, 0.5) in the other. The least direct gap within one spin lies at Γ. Here k is in the reciprocal axes of the conventional cell.", "Without a U, the gap in r²SCAN of a compound with moments on an open d shell can be several times too narrow."]}, "run_times": {"relaxation_and_ground_state": ["The learned potential PET-OMat, first guess at the structure, which DFT may not use (18 atoms): 9 s on 4 vCPUs (Intel Xeon).", "Our DFT code, r²SCAN single point, 12 runs: from 10 s (18 atoms, 36 k-points, light settings) to 56 s (36 atoms, 16 k-points, spin-polarised, light settings) on 4 vCPUs (AMD EPYC), summing to 6.0 min.", "Our DFT code, r²SCAN single point (36 atoms, 72 k-points, spin-polarised): 24 s on 16 vCPUs (AMD EPYC).", "Our DFT code, r²SCAN relaxation (18 atoms, 36 k-points, spin-polarised, 6 steps): 13 s on 16 vCPUs (AMD EPYC).", "Our DFT code, r²SCAN single point with band energies, 3 runs (18 atoms, 144 k-points, spin-polarised): from 17 s (bands at 10 k-points) to 22 s (bands at 20 k-points) on 16 vCPUs (AMD EPYC), summing to 59 s.", "Together these used 50 vCPU-minutes."]}}